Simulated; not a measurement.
{"defect": "In in place of Al", "place": "2.0 Å into the amorphous Al₂O₃ from interface 2, amorphous InGaZnO₄ over amorphous Al₂O₃", "stack": "amorphous Al₂O₃ on amorphous InGaZnO₄", "series": ["In on the Al site of amorphous Al₂O₃ in a stack of amorphous Al₂O₃ on amorphous InGaZnO₄, by its depth at interface 2, amorphous InGaZnO₄ over amorphous Al₂O₃"], "model": "The clean cell has 270 atoms and is 11.0 × 11.0 Å in the plane. It repeats 14 Å of amorphous InGaZnO₄ and 11 Å of amorphous Al₂O₃, with no vacuum. The periodic stack has 14 Å of amorphous InGaZnO₄ and 11 Å of amorphous Al₂O₃, with two abrupt interfaces and no hydrogen. Both glasses were melted and quenched together, with walls to keep their cations from mixing, on the learned potential NEP89, and then annealed on the learned potential PET-MAD, while a restraint kept the layers from polarising along the normal. This one was chosen from 8 that r²SCAN relaxed, by their energies, gaps, built-in fields and odd coordinations. r²SCAN aged it by keeping whichever of 630 local disturbances lowered it, and relaxed its atoms and its period at a fixed area. The disorder of so small a cell leaves a built-in field of about 0.4 V/nm in the amorphous InGaZnO₄, in r²SCAN. It is one model of many possible local structures.", "method": "Plane-wave PAW DFT in our DFT code, with waves that fade out about a cutoff of 510 eV and end at 561, the one k-point (¼, ¼, ¼) and 0.01 eV of Gaussian smearing. The meta-GGA r²SCAN and the screened hybrid HSE06 each relaxed all the atoms, at a fixed lattice. The learned potential PET-MAD, which knows no charge, relaxed 48 starts near this site and proposed 14 forms. Rough neutral single points, and then the relaxed states' orbitals, suggested which charges could be stable with the Fermi level between about 0.0 and 4.2 eV on HSE06's scale below. No charge past ±4 was tried, nor past ±2 in a cell that differs from the clean one only by an O atom or an added H. r²SCAN relaxed the likeliest forms, and some that were built by rule, with the charge 0 or −1. In each charge that it held, it also relaxed any new form among the lowest two that another learned potential found from those forms and 32 or more distortions. That search had two rounds, whose starts and forms are counted together, repeats included. The second had more and other distortions, and handed up to twice as many forms to r²SCAN. HSE06 relaxed the lowest of them and further starts, with the charge 0 or −1. Each charge's lowest state was then solved again, in every functional, with a free spin and a search for lower electronic states. A charge counts only if it stays at the defect. Its periodic images are removed by this study's own solution of Komsa and Pasquarello's model, with a Gaussian charge and a fitted dipole between layers of calculated permittivity, lined up at the far atoms. As a check, HSE06 relaxed each state again in a cell of twice the area, without that search. A layer's band edges are calculated apart, in the same functional on a k-mesh, and lined up by the potential at its inner atoms. They are the bulk material's, and lack a thin layer's confinement, though a monolayer's are those of the lone sheet. A crystal's have r²SCAN's shift from spin–orbit coupling, which nothing else has, and a glass's lie in the tails of its bands. No energy has vibrations or temperature.", "known_errors": "Against 10 measured levels of dangling bonds at Si and SiC under SiO₂, HSE06 was 0.58 eV off on average (28% of the gap). That failed our check, as it did no better between like cases than predicting no change. On Si its +1/0 levels were on average 0.31 eV too low (28%), and its 0/−1 levels 0.13 eV too high (12%). On SiC those of a C adatom over a second-layer C, which may not be the measured centre, were 2.01 eV too high (62%). Against 46 measured levels of main-group defects in bulk crystals, placed in the middle of such stacks' channels, HSE06 gave a value for 43, and was 0.13 eV off on average (7% of the gap). That missed our marks, but beat predicting no change between like cases. Against 24 measured levels of transition metals placed likewise, HSE06 was 0.18 eV off on average (13% of the gap). That passed our check. Against 9 measured levels in insulators, which are less surely assigned, HSE06 gave a value for 7, and was 0.54 eV off on average (8% of the insulator's calculated gap), mostly too low. That missed our marks, but beat predicting no change between like cases. Against 36 measured valence offsets at insulators, HSE06 was 0.73 eV off on average (36% of their size), mostly too low. That missed our marks, but beat predicting no change between like cases. HSE06's isotropic hyperfine couplings were a median of 22% from 9 measured ones. That missed our marks, but beat predicting no change between like cases. This stack's HSE06 barrier for holes from amorphous InGaZnO₄ into amorphous Al₂O₃, as a mean over its interfaces, is 1.21 eV (127%) under one laboratory's measurement, and has the opposite sign, so which side's band edge is the higher is probably wrong here. A 4×4 k-mesh moved r²SCAN's formation energies of seven defects by up to 0.03 eV (about 1%) in a stack on Si that is 12 Å wide, and a Si vacancy's by 0.18 eV (about 5%) in one of 11 Å. The search for forms had one round unless the method says two, and it can miss a lower one, above all in a glass. After one round, a harder search put some charge over 0.1 eV lower in r²SCAN in 18 of 70 random defects, by 0.55 eV on average (19% of those formation energies) and up to 1.3. After two, a third round did so in 8 of 50 others, by 0.47 eV on average (23% of those formation energies) and up to 1.0. A state with fewer than two unpaired electrons had our DFT code's light search for lower electronic states, and its standard one lowered none of 180 such states. In 139 defects, VASP's r²SCAN levels on the same structures differed by 0.02 eV on average (0.8% of the first layer's HSE06 gap).", "notes": ["None of the other charges that were tried gave HSE06 a deep level in that range. This cell can't show a shallow level.", "The defect may have further levels in its own layer's wider gap, since a charge whose orbital lies in the bands of amorphous InGaZnO₄ can't be kept on it here.", "In HSE06 the valence band of amorphous Al₂O₃ reaches into the gap of amorphous InGaZnO₄, to 0.20 eV, so a level or a Fermi level under that lies in that band."], "conventions": "Edges, levels and orbitals count from each functional's own valence edge of amorphous InGaZnO₄, where that layer comes nearest to the defect. A formation energy has the Fermi level there, and exchanges atoms with tetragonal In and fcc Al. A solid element has its r²SCAN structure, a dense k-mesh, and no spin unless it's Cr, Mn, Fe, Co or Ni. A hybrid's energy for a metal is a doubtful zero, as the program often warned there of an unstable state, and its search lowered Co and Ni by 0.1 to 0.3 eV an atom. Atoms keep their numbers in the clean stack. The near atoms' places count from the defect's centre, with z across the layers. Each is at its periodic image nearest that, so a bond may cross the cell's edge. An IAO charge is an atom's charge in our DFT code's intrinsic atomic orbitals.", "the_site_in_the_clean_stack_in_HSE06": {"atoms": [{"atom": "Al166", "bonds_angstrom": ["O 1.712", "O 1.741", "O 1.742", "O 1.825"], "bond_angles_degrees": [103.2, 103.7, 107.9, 111.1, 112.9, 117.8], "iao_charge": 1.33}]}, "band_edges_eV": {"HSE06": {"amorphous InGaZnO₄": {"valence": 0.0, "conduction": 2.62}, "amorphous Al₂O₃": {"valence": 0.2, "conduction": 5.64}}, "HISS": {"amorphous InGaZnO₄": {"valence": 0.0, "conduction": 3.55}, "amorphous Al₂O₃": {"valence": 0.14, "conduction": 6.64}}, "TASK": {"amorphous InGaZnO₄": {"valence": 0.0, "conduction": 2.47}, "amorphous Al₂O₃": {"valence": 0.1, "conduction": 6.22}}, "r²SCAN": {"amorphous InGaZnO₄": {"valence": 0.0, "conduction": 1.51}, "amorphous Al₂O₃": {"valence": 0.17, "conduction": 4.55}}}, "lowest held charges as the Fermi level rises through the gap of amorphous InGaZnO₄": {"HSE06": ["0"], "HISS": ["0"], "TASK": ["0"], "r²SCAN": ["0"]}, "charge_states": [{"charge": "0", "formation_energy_eV": {"HSE06": 5.02, "HISS": 5.19, "r²SCAN": 4.84}, "in_HSE06": {"net_spin_moment_mu_B": 0, "atoms": [{"atom": "In271", "bonds_angstrom": {"O209": 1.975, "O139": 2.008, "O73": 2.016, "O208": 2.154}, "bond_angles_degrees": [95.6, 96.5, 107.6, 114.8, 116.0, 121.7], "iao_charge": 1.29}, {"atom": "In22", "bonds_angstrom": {"O231": 2.042, "O203": 2.089, "O131": 2.144, "O77": 2.194, "O64": 2.196}, "iao_charge": 1.24, "iao_charge_in_the_clean_stack": 1.23}, {"atom": "O65", "bonds_angstrom": {"Ga19": 1.82, "Zn46": 1.989, "In35": 2.298}, "bond_angles_degrees": [99.1, 121.3, 139.3], "iao_charge": -0.97, "iao_charge_in_the_clean_stack": -0.95}, {"atom": "In39", "bonds_angstrom": {"O218": 2.041, "O102": 2.054, "O70": 2.083, "O261": 2.222, "O117": 2.38}, "iao_charge": 1.24, "iao_charge_in_the_clean_stack": 1.25}, {"atom": "O72", "bonds_angstrom": {"Ga1": 1.838, "Ga2": 1.865, "In21": 2.381}, "bond_angles_degrees": [110.8, 116.0, 117.6], "iao_charge": -0.8, "iao_charge_in_the_clean_stack": -0.8}], "new_bonds_angstrom": {"In21–O72": 2.38, "In39–O117": 2.38, "O73–Al191": 2.17, "O73–In271": 2.02, "O139–In271": 2.01, "O208–In271": 2.15, "O209–In271": 1.98}, "broken_bonds_angstrom": {"In22–O65": 2.76, "In39–O72": 3.12}, "largest_move_of_a_host_atom_angstrom": {"within 5 Å": 0.82, "beyond": 0.51}, "included_correction_for_periodic_images_eV": -0.01, "near_atoms_angstrom": {"In271": [0.0, 0.0, 0.0], "O209": [-1.42, 0.47, 1.29], "O139": [-0.51, 0.77, -1.78], "O73": [0.83, -1.84, -0.04], "O208": [1.34, 1.58, 0.58], "O135": [1.44, -0.4, 2.45], "O123": [-2.2, -1.2, -1.49], "Al181": [2.46, 0.69, 1.59], "Al151": [0.73, 0.34, -3.04], "Al142": [-2.45, 0.73, -1.89], "Al160": [2.55, -1.93, 0.11], "In32": [-0.64, -0.02, 3.19], "O236": [2.06, 1.35, -2.22], "O194": [3.39, -0.39, 0.51], "Al185": [1.21, 3.26, 0.06], "Al175": [-1.15, -1.98, -2.71], "Al148": [-3.17, 0.91, 1.41], "Zn46": [2.76, 3.68, 2.63], "O65": [1.59, 3.76, 4.24], "In35": [0.21, 2.38, 5.46], "O231": [1.98, 1.91, 6.41], "O77": [4.72, 3.02, 4.61], "Ga19": [1.68, -5.45, 4.58], "In22": [3.38, 3.39, 6.3], "O131": [3.04, 5.45, 5.83], "O203": [4.71, 2.59, 7.71], "O64": [2.56, 4.41, 8.06], "In21": [4.64, 0.72, 8.7], "Ga1": [-3.24, 1.74, 9.89], "O72": [-4.95, 1.41, 10.49], "O261": [4.36, 3.93, 10.41], "O117": [-5.02, 4.57, -11.1], "O218": [-4.15, 4.59, 11.46], "Ga2": [-5.13, 0.46, 12.08], "O102": [-5.37, 1.89, -12.35], "In39": [5.27, 3.72, 12.43], "O70": [3.86, 5.23, 12.69]}}, "change of HSE06's formation energy in a cell of twice the area, eV": 0.0}], "to_add_to_HSE06's_formation_energies_eV": {"with Al from amorphous Al₂O₃ that is in equilibrium with the element O": -7.49}, "charges_tried_and_not_held": {"HSE06": {"−1": "an electron lay in the stack's own empty states, wholly or in part"}, "r²SCAN": {"−1": "an electron lay in the stack's own empty states, wholly or in part"}}, "agreement_of_the_functionals": {"formation_energies_of_one_sign": "1 of 1"}, "run_times": ["r²SCAN relaxation in our DFT code, 6 runs (270 atoms): 71 to 644 s each on 16 vCPUs (AMD EPYC, AMD EPYC 9755, Intel Xeon).", "search of the defect's forms with the learned potential PET-MAD, 2 runs (270 atoms): 211 to 279 s each on 16 vCPUs (AMD EPYC, Intel Xeon).", "r²SCAN single point with a search for lower states in our DFT code, 2 runs (270 atoms): 135 to 141 s each on 16 vCPUs (AMD EPYC).", "r²SCAN rough single points on the proposed forms in our DFT code, 4 runs (270 atoms): 83 to 117 s each on 16 vCPUs (AMD EPYC, Intel Xeon).", "relaxations with a learned potential, and not DFT, 2 runs (270 atoms): 10 to 17 s each on one shared H100.", "HSE06 relaxation in our DFT code (270 atoms): 19 s on one H200.", "HSE06 single point with a search for lower states in our DFT code (270 atoms): 35 s on one H200.", "HSE06 relaxation in our DFT code (270 atoms): 721 s on 16 vCPUs (AMD EPYC 9755).", "HSE06 relaxation in our DFT code (270 atoms): 887 s on 32 vCPUs (Intel Xeon).", "HSE06 single point with a search for lower states in our DFT code (270 atoms): 1,004 s on 32 vCPUs (Intel Xeon).", "HISS single point with a search for lower states in our DFT code, 2 runs (270 atoms): 62 to 63 s each on one H100.", "TASK single point with a search for lower states in our DFT code (270 atoms): 14 s on one H100.", "TASK single point with a search for lower states in our DFT code (270 atoms): 129 s on 16 vCPUs (AMD EPYC).", "r²SCAN relaxation in our DFT code (270 atoms): 14 s on one H100.", "HSE06 relaxation in our DFT code (540 atoms): 555 s on 60 vCPUs (Intel Xeon).", "HSE06 relaxation in our DFT code (540 atoms): 45 s on one H100."]}